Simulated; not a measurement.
{"property": "XPS core-level shifts at a defect", "host": "4H-SiC", "formula": "SiC", "space_group": "P6_3mc", "defect": "Be on a site of Si next to Mg on a site of Si", "symbol": "Be_Si–Mg_Si(-2)", "charge": -2, "series": ["Core-level shifts of Mg in 4H-SiC", "Core-level shifts of Be in 4H-SiC", "Core-level shifts of the host's atoms around a guest on a site of Si next to Mg on a site of Si in 4H-SiC"], "method": "Every value is calculated by DFT, and not measured, in the plane-wave PAW program VASP 6.6.1. The cell has 160 sites, on a lattice from r²SCAN in our DFT code, with one mean-value k-point, a cutoff of 410 eV and the PAW files Be_GW, C, Mg_GW and Si_GW. The start is the lowest state of this charge in an earlier search of many sites, shapes and spins, in r²SCAN and HSE06. Its relaxation is in the meta-GGA r²SCAN, as a closed shell. That state's bonds, charges and core levels are used to choose at most three atoms, within 5.5 Å of the defect. On that structure, r²SCAN, the screened hybrid HSE06 and the GGA PBEsol give each one's binding energy as the difference of two total energies (ΔSCF), without and with a whole core hole. Its electron leaves the cell, the valence electrons relax, and the atoms and the other core electrons are held. The hole has no spin, and there is no spin–orbit coupling. Such an energy holds a constant of the PAW file, so only its shift is given, from a reference in the same supercell. Our own code aligns each cell with the perfect one by its far atoms' core levels, and takes out the potential of a charged defect's images, as Kumagai and Oba's point charges (Phys. Rev. B 89, 195205) in the crystal's calculated static permittivity. Bader charges are from critic2, with the smooth valence density summed in the whole density's basins, so they can differ from all-electron ones. The warm-ups start from neutral atoms' density, which in a charged cell draws a harmless warning from VASP's mixer (BRMIX).", "definitions": "A positive shift is to a higher binding energy. It's that between two peaks of one sample, with one Fermi level, in the limit of few defects. A defect that moves the Fermi level also moves all the peaks together, which isn't counted. A charged defect's own potential is counted, with no screening by free carriers or by a nearby defect of the other sign. The initial-state part is from the Kohn–Sham core level in the ground state, and the screening part is the rest, which is negative where the electrons screen the hole better than at the reference. The final state is the one that an SCF with a closed shell reached, and there are no satellites, widths or intensities. Few atoms lie beside a dilute defect, so a shift doesn't show that its peak could be seen. A small v is a vacancy.", "lab_check": "This method missed its lab check, whose mark was a mean miss of 25%. On 36 shifts of a host's atom with one or two known bonds changed, r²SCAN's mean miss was 0.63 eV, or 56% of the measured shifts' mean size (59% in HSE06 and 52% in PBEsol). Of the 34 that were measured at 0.3 eV or more, it gave 33 the right sign and 1 almost no shift, but it gave the smaller shift of Si–H in silicon the wrong sign. All are lines of O, C, Si, Ge or As, so no metal's line was checked, and none was measured at a lone defect in a bulk crystal. They are of the same bond at a surface, at an interface or in a film, where its strain, screening and charge differ. Our shift was too large in 13 of the 14 where our defect was charged (mostly O–H), and too small in 15 of the 22 where it was neutral. On 6 shifts between two forms of a guest, mostly in heavily doped or implanted samples, r²SCAN's mean miss was 2.55 eV (89%), with every sign right. Most of that miss is from two shifts in SiO₂ between forms of opposite charge, which it made about 2.5 times too large.", "known_error": "In our tests in r²SCAN, a cell about twice as large moved 35 shifts at 16 charged defects by a mean 0.02 eV (1.5% of their mean size) and at most 0.08, and 12 shifts at 6 neutral ones by a mean 0.04 eV (6%) and at most 0.15, at a deep defect in silicon. A cutoff of 600 eV with harder PAW files for the light elements moved 20 shifts by a mean 0.01 eV (0.7%). Like atoms' core levels in the perfect cells differ by up to 0.04 eV, and mostly by under 0.01, so a shift of under 0.1 eV means little. Searching 61 defects again, with three times the random moves, found a lower state at 7 of their 183 stable charges (4%).", "notes": ["In the search for starts, another spin was too close to this closed shell to tell which is lower.", "In our test on one pair of gas molecules, the frozen core of this PAW file for Mg made the Mg 2p shift 13% larger than all-electron ΔSCF's in PySCF.", "For Be 1s, r²SCAN's initial-state shifts are rough, and so are its screening parts. The whole shifts aren't affected."], "lines": [{"line": "Mg 2p", "atom": "Mg1", "which": "the defect's own Mg", "neighbours_in_r²SCAN": "4 C at 2.07 to 2.18 Å", "Bader_charge_in_r²SCAN_e": 1.56, "against": "the line of Mg_Si(-2) in the same crystal", "note": "With the hole the far atoms feel only part of the charge that they do of a hole in the perfect crystal (47% in r²SCAN and 47% in PBEsol). So some charge may have fallen towards that hole, or another final state may lie close by, and this shift is less sure.", "shift_eV": {"r²SCAN": 0.62, "PBEsol": 0.56}, "no_value": {"HSE06": "With the core hole, the far atoms feel about half of the usual charge or less, by a rough test of ours. So unless a filled defect level is only polarised, the valence band may have given the defect much of an electron, leaving a hole spread over the cell, whose energy this cell can't give."}, "agreement_between_methods": "The two methods agree on the sign. They span 0.06 eV, or 10% of their mean size.", "parts_in_r²SCAN_eV": {"initial_state": 0.75, "screening": -0.13}, "alignment_and_images_included_in_r²SCAN_eV": -0.07, "reference_sites_in_r²SCAN": [{"neighbours": "4 C at 2.08 to 2.10 Å", "Bader_charge_e": 1.56}]}, {"line": "Be 1s", "atom": "Be2", "which": "the defect's own Be", "neighbours_in_r²SCAN": "4 C at 1.77 to 2.11 Å", "Bader_charge_in_r²SCAN_e": 1.63, "against": "the line of Be_Si(-2) in the same crystal", "note": "With the hole the lowest empty level lies only 0.20 eV in PBEsol above the highest filled one, at this k-point. So some charge may have fallen towards that hole, or another final state may lie close by, and this shift is less sure.", "shift_eV": {"r²SCAN": 0.22, "HSE06": 0.31, "PBEsol": 0.17}, "agreement_between_methods": "The three methods agree on the sign. They span 0.14 eV, or 60% of their mean size.", "alignment_and_images_included_in_r²SCAN_eV": -0.03, "reference_sites_in_r²SCAN": [{"neighbours": "4 C at 1.90 to 1.91 Å", "Bader_charge_e": 1.64}]}, {"line": "C 1s", "atom": "C3", "which": "the C whose bonds the defect changes most, or one of several such, which is on or near a site of its own, 1.8 Å from the nearest part of the defect", "neighbours_in_r²SCAN": "1 Be at 1.77 Å, 2 Si at 1.84 to 1.85 Å and 1 Mg at 2.18 Å", "Bader_charge_in_r²SCAN_e": -2.29, "against": "the line of C on the same kind of site in the perfect crystal", "note": "With the hole the lowest empty level lies only 0.08 eV in r²SCAN and 0.07 eV in PBEsol above the highest filled one, at this k-point, and the far atoms feel only part of the charge that they do of a hole in the perfect crystal (51% in r²SCAN, 52% in HSE06 and 52% in PBEsol). So some charge may have fallen towards that hole, or another final state may lie close by, and this shift is less sure.", "shift_eV": {"r²SCAN": -1.67, "HSE06": -1.4, "PBEsol": -1.62}, "shift_from_the_mean_line_of_all_its_sites_eV": {"r²SCAN": -1.7, "HSE06": -1.43, "PBEsol": -1.65}, "agreement_between_methods": "The three methods agree on the sign. They span 0.27 eV, or 17% of their mean size.", "parts_in_r²SCAN_eV": {"initial_state": -0.52, "screening": -1.15}, "alignment_and_images_included_in_r²SCAN_eV": -0.77, "reference_sites_in_r²SCAN": [{"is_this_atom's": true, "share": 0.5, "neighbours": "4 Si at 1.88 to 1.90 Å", "Bader_charge_e": -2.73, "shift_from_the_mean_eV": -0.03}, {"share": 0.5, "neighbours": "4 Si at 1.89 Å", "Bader_charge_e": -2.73, "shift_from_the_mean_eV": 0.03}]}], "structure_in_r²SCAN": {"shape": "One Mg lies on a 4-fold site of Si, with 4 C at 2.07 to 2.18 Å. One Be lies on a 4-fold site of Si, with 4 C at 1.77 to 2.11 Å. Those two atoms are 2.89 Å apart. The site of Si that holds Mg is of kind 1 of 2, which has 4 C at 1.88 to 1.89 Å in the perfect crystal. The site of Si that holds Be is of kind 1 of 2, which has 4 C at 1.88 to 1.89 Å in the perfect crystal.", "largest_force_eV_per_Å": 0.02, "triplet_above_the_closed_shell_at_this_structure_and_k_point_eV": 0.36, "nearest_and_most_shifted_atoms": {"columns": "atom, x, y and z (Å from the defect's middle), Bader charge (e), and initial-state shift (eV; Be 1s, C 1s, Mg 2p and Si 2p) from its own site in the perfect crystal, or for one of the defect's own atoms from its reference", "rows": ["Mg1 0.770 1.222 -0.052 +1.56 +0.75", "Be2 -0.770 -1.221 0.052 +1.63 +0.19", "C3 0.761 -0.842 -0.748 -2.29 -0.52", "C4 -0.721 -1.363 1.882 -2.76 -1.55", "C5 -2.284 -0.468 -0.678 -2.73 -1.43", "C6 -0.890 2.260 -0.735 -2.72 -1.80", "C7 0.822 1.276 2.027 -2.75 -1.88", "C8 -0.667 -3.186 -0.709 -2.37 -0.14", "C9 2.504 2.229 -0.725 -2.71 -1.56", "Si10 -2.269 1.287 -0.057 +2.74 -1.11", "Si11 -0.705 0.389 2.497 +2.74 -1.16", "Si12 -2.227 -2.231 2.471 +2.73 -0.85", "Si13 -3.771 -1.345 -0.049 +2.74 -0.84", "Si14 0.792 -2.235 2.467 +2.72 -0.85", "Si15 2.360 -1.400 -0.030 +2.71 -0.78", "Si16 -2.256 -0.488 -2.531 +2.72 -0.83", "Si17 -0.747 2.177 -2.543 +2.74 -0.92"]}, "references": {"Be_Si(-2)": "One Be lies on a 4-fold site of Si, with 4 C at 1.90 to 1.91 Å. The site of Si that holds Be is of kind 2 of 2, which has 4 C at 1.89 to 1.90 Å in the perfect crystal.", "Mg_Si(-2)": "One Mg lies on a 4-fold site of Si, with 4 C at 2.08 to 2.10 Å. The site of Si that holds Mg is of kind 1 of 2, which has 4 C at 1.88 to 1.89 Å in the perfect crystal."}, "primitive_cell_Å": ["3.0779 0.0000 0.0000", "-1.5390 2.6655 0.0000", "0.0000 0.0000 10.0772"], "supercell_matrix": [[0, 4, 0], [2, -1, -1], [-5, -2, 0]], "nearest_image_Å": 12.3}, "run_times": ["r²SCAN relaxation in VASP, with core levels and a triplet's single point, 3 runs (160 atoms): 433 to 1,084 s each on 16 vCPUs (AMD EPYC).", "r²SCAN relaxation of the perfect cell in VASP, with core levels and Bader charges (160 atoms): 369 s on 16 vCPUs (AMD EPYC).", "r²SCAN single point in VASP, and its Bader charges in critic2, 4 runs (160 atoms): 202 to 232 s each on 16 vCPUs (AMD EPYC, Intel Xeon).", "r²SCAN single points without a core hole and with each, in VASP, from a semilocal warm-up, 4 runs (160 atoms): 388 to 1,103 s each on 16 vCPUs (AMD EPYC).", "HSE06 single point without a core hole, in VASP, from a semilocal warm-up, 4 runs (160 atoms): 555 to 671 s each on 16 vCPUs (AMD EPYC).", "HSE06 single point with a core hole, in VASP, from a semilocal warm-up, 7 runs (160 atoms): 361 to 1,812 s each on 16 vCPUs (AMD EPYC, Intel Xeon).", "PBEsol single points without a core hole and with each, in VASP, from a semilocal warm-up, 4 runs (160 atoms): 136 to 357 s each on 16 vCPUs (AMD EPYC).", "PBEsol single point without a core hole, in VASP, from a semilocal warm-up (160 atoms): 72 s on 16 vCPUs (AMD EPYC)."]}